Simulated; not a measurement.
{"formula": "NaCuMnSe2", "space_group": "P3m1", "property": "lattice thermal conductivity", "of": {"temperature_K": 600}, "method": {"name": "the phonons' Boltzmann equation with three-phonon, four-phonon and isotope scattering but none by spins, and wave-like tunnelling between branches, on forces from r²SCAN", "program": "The DFT code, phono3py 4.13 and FourPhonon 1.3, with our own scripts for the force constants", "known_error": "In our tests near 300 K, some in PBEsol, crystals that were too anharmonic for this method or had imaginary modes came out at 0.3 to 4 times the measured value."}, "notes": ["The crystal is taken as perfectly ordered, and any mixing of its elements on one kind of site, as in a solid solution, would usually lower the conductivity, and greatly if their masses differ widely.", "An element's sites are numbered in the order in which the structure lists them.", "Wavevectors q are in the reciprocal axes of the conventional cell.", "The remaining notes are on the crystal's structure and ground state.", "r²SCAN can choose the wrong magnetic order, or give one to a crystal that really has none."], "caution": "Some of these results are doubtful; see the notes after them.", "values": {"conductivity_W_per_m_K": null}, "structure": {"cell": {"a": 4.091, "c": 7.163}, "sites": [["Na", "1a", 0, 0, 0], ["Cu", "1b", "1/3", "2/3", 0.3532], ["Mn", "1c", "2/3", "1/3", 0.59], ["Se", "1b", "1/3", "2/3", 0.7217], ["Se", "1c", "2/3", "1/3", 0.2446]], "relaxed_in": "r²SCAN", "starting_structure": "a calculated one from the Materials Project"}, "ground_state": {"method": "r²SCAN", "program": "dft", "energy_above_hull_meV_per_atom": 12, "magnetic_order": "antiferromagnetic"}, "notes_on_the_results": {"notes": ["The conductivity isn't settled, since in displacements as large as thermal motion's at 600 K the cubic forces are 36.8% of the harmonic ones, and we trust force constants of the lattice at rest only up to 30%. The fitted force constants give no imaginary phonon.", "Its phonons' widths are on average 25.5% of their frequencies, counting none as over 100%, where we trust this perturbation theory only up to 8%. Without four-phonon scattering, whose calculated rates are unsure once they are so high, the mean width would be 9.1%. The solution itself came to 0.52 W/(m K), as a mean over directions. That and the figures below may be far off, and count as no values. In our tests, crystals that were too anharmonic mostly came out at 0.4 to 0.9 times their measured conductivities, but CuI at 4 times. The force constants were fitted to the forces in 50 randomly displaced supercells, with Born charges found by perturbation theory with PBEsol+U, on the crystal as relaxed in that, with a U of 3.9 eV on Mn.", "By direction, the solution came to 0.61 W/(m K) in the plane of a and b, and 0.33 along c.", "The forces are those of the antiferromagnetic state that was calculated, at 0 K. Its spins then have less symmetry than the crystal, so the fit averages the force constants over their domains, and misses the harmonic forces by 2.6%. Heat that the spins carry is left out, and so is their scattering of phonons. That scattering would lower the lattice's part, above all where the spins are disordered. In our test at 300 K, MnF₂, MnO and MnTe, and NiO and Fe₂O₃ with a U, came out at 0.7 to 1.4 times their measured conductivities, but Cr₂O₃ at 3.4 times.", "The heat capacity is 1.97 MJ/(m³ K). In displacements as large as classical thermal motion's, the cubic forces are 37% of the harmonic ones. The strongest bonds set that figure, which says little of a loosely held atom. Over all the modes, most of which carry little heat, the phonons' widths are on average 25.5% of their frequencies, and would be 9.1% without four-phonon scattering. Four-phonon collisions make 31% of the scattering of those that carry the heat.", "Half of the heat is carried by phonons below 33 cm⁻¹, and nine tenths below 77, in a spectrum that reaches 261. Half is carried by free paths of over 7.4 nm, in modes that hold 0.45% of the heat capacity. Half is carried by phonons that are faster than 1.9 km/s, and half by those that live longer than 3.3 ps. These medians follow whichever modes still carry the heat, so more scattering can raise them.", "By frequency, in steps of 20 cm⁻¹ from zero, the shares of the heat are 19, 43, 22, 7, 2, 1, 1 and 2%, with 5% above 160. By branch, counted from the lowest at each wavevector, the first 6 carry 26, 31, 30, 3, 2 and 1%, and the other 9 together 7%.", "These are the 8 modes with the largest shares of the heat on this mesh of 2,601 wavevectors, each with its number of equivalent wavevectors, its frequency, speed and lifetime, and their joint share: branch 3 at q = (1/17, 0, 0), ×6, 23 cm⁻¹, 4.1 km/s, 8.8 ps, 7.6%; branch 2 at q = (1/17, 0, 0), ×6, 12 cm⁻¹, 2.2 km/s, 30 ps, 7.3%; branch 1 at q = (1/17, 0, 1/9), ×6, 14 cm⁻¹, 1.9 km/s, 27 ps, 4.1%; branch 3 at q = (0, 1/17, 1/9), ×6, 27 cm⁻¹, 3.5 km/s, 7.4 ps, 4.0%; branch 1 at q = (2/17, 0, 1/9), ×6, 24 cm⁻¹, 1.8 km/s, 24 ps, 2.7%; branch 3 at q = (1/17, 1/17, 0), ×6, 39 cm⁻¹, 3.8 km/s, 4.8 ps, 2.6%; branch 3 at q = (2/17, 0, 0), ×6, 45 cm⁻¹, 3.7 km/s, 4.4 ps, 2.1%; branch 1 at q = (1/17, 0, 0), ×6, 11 cm⁻¹, 2.0 km/s, 9.6 ps, 2.0%. The modes nearest Γ also stand for the longer waves that the mesh misses, so their shares, and those of the lowest frequencies, depend on the mesh. The four-phonon rates are sampled at random, so the lifetime and share of a mode that is scattered mostly that way can be far off.", "It would be 48% higher without four-phonon scattering, the same with one isotope of each element, and the same by relaxation times, which treat every collision as resisting the flow. Tunnelling between modes gives 37% of it, or 0.19 W/(m K), which is left out of the shares of the heat above. Our own correction for the longest sound waves, which phono3py's mesh samples poorly, gives 9% of the conductivity. In grains of 100 nm, whose walls scatter every phonon, it is 0.47 W/(m K), or 90% as much. That includes 0.19 W/(m K) of tunnelling, which was calculated again with the walls' scattering added to the modes' widths. Of the heat in those grains, tunnelling aside, half is carried below 36 cm⁻¹ and nine tenths below 89, and the lowest three branches carry 84%. With tunnelling, the conductivity within such a grain is 0.55 W/(m K) along a, 0.55 along b and 0.31 along c. Tunnelling isn't calculated again for the mean values without four-phonon scattering and with one isotope of each element, but is held at 0.19 W/(m K).", "By the fitted force constants, the lowest optical mode at Γ is 62 cm⁻¹, moving the atoms mostly perpendicular to c, with 53% of its kinetic energy on Se (32% on Se1 and 22% on Se2), 24% on Cu and 22% on Mn; and the lowest mode of the waves that double the cell, at A, is 36 cm⁻¹, moving the atoms mostly perpendicular to c, with 52% of its kinetic energy on Se (29% on Se2 and 22% on Se1), 30% on Cu and 17% on Mn. Under 40 cm⁻¹ the fit can be off by tens of cm⁻¹, and can hide a weak instability. A mode can be low because its atoms are heavy, so these shares needn't show which atom is held most loosely.", "At 600 K its phonons are strongly damped. Heat then also shifts their frequencies, which is left out, and can change the value by a third or more.", "A separate calculation of its harmonic spectrum, by frozen waves, found no imaginary mode at its own wavevectors.", "The remaining notes are on the crystal's structure and ground state.", "The crystal lies 12 meV per atom above another structure of this formula, one from our own calculations in space group C2/m.", "A non-collinear magnetic order, of which none was calculated, is likely to be lower.", "Without a U, the gap in r²SCAN of a compound with moments on an open d shell can be several times too narrow."]}, "run_times": {"this_property": ["Drawing of randomly displaced supercells: 2 s on 4 vCPUs (AMD EPYC).", "r²SCAN single point, 54 runs (spin-polarised): from 23 s (60 atoms, 6 k-points) to 4.5 min (100 atoms, 12 k-points) on 16 vCPUs, summing to 97 min.", "PBEsol+U single point, 3 runs (20 atoms, spin-polarised): from 20 s (16 k-points, light settings) to 39 s (36 k-points) on 4 vCPUs (Intel Xeon), summing to 81 s.", "PBEsol+U single point, 2 runs (20 atoms, spin-polarised): 47 s (96 k-points) and 54 s (128 k-points) on 16 vCPUs (Intel Xeon).", "PBEsol+U relaxation (20 atoms, 48 k-points, spin-polarised, 6 steps): 47 s on 16 vCPUs (Intel Xeon).", "PBEsol+U search for the lowest filling of the orbitals (20 atoms, 8 k-points, spin-polarised, light settings): 25 s on 4 vCPUs (Intel Xeon).", "PBEsol+U single point with band energies, 2 runs (20 atoms, 96 k-points, spin-polarised): 42 s (bands at 5 k-points) and 2.3 min (bands at 129 k-points) on 16 vCPUs (Intel Xeon).", "PBEsol+U DFPT permittivity and Born charges with their ground state (20 atoms, 96 k-points, further k-points of its own for the field's response, spin-polarised): 11 min on 16 vCPUs (Intel Xeon).", "phono3py and FourPhonon, phonon Boltzmann transport with three-phonon scattering and randomly sampled four-phonon processes, after a fit of force constants to given forces (5 atoms, 2,601 three-phonon q-points): 2.2 min on 16 vCPUs (Intel Xeon).", "Together these used 31 vCPU-hours."]}}